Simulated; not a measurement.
{"formula": "La2ScNi3Ge4", "space_group": "P-4m2", "property": "relaxed structure and formation energy", "method": {"name": "r²SCAN", "program": "dft", "known_error": "On alloys and other crystals with few anions or none in our tests, it missed measured formation enthalpies by 0.05 eV per atom and volumes by 1.5% on average. Its competing phases and elements may have used any of our builds. Put on one zero, their energies agreed within 0.13 meV per atom in nine of ten, but about one magnetic run in fifty ended in another state."}, "notes": ["A learned potential took the relaxation's first steps, and DFT finished it. No distortion of lower symmetry was looked for, except any that an order of spins or orbitals brings, so the crystal may be unstable against one.", "The hull is built from a list of measured and predicted phases of these elements, in the same method. Most of those were relaxed by a learned potential and then loosely by DFT, which in a few left the potential's cell as it was.", "In our tests the cohesive energies of 22 transition metals missed by 0.4 eV per atom on average, and a compound carries its elements' errors in proportion.", "The states at the Fermi level are averaged over about 0.1 eV.", "A label such as Ni1 counts that element's sites, in the structure's order.", "Our list of phases has no other structure of this formula, so none was compared."], "structure": {"cell": {"a": 4.194, "c": 10.58}, "sites": [["La", "2g", 0, 0.5, 0.269], ["Sc", "1a", 0, 0, 0], ["Ni", "1b", 0.5, 0.5, 0], ["Ni", "2g", 0, 0.5, 0.6119], ["Ge", "1c", 0.5, 0.5, 0.5], ["Ge", "1d", 0, 0, 0.5], ["Ge", "2g", 0, 0.5, 0.8435]], "relaxed_in": "r²SCAN", "before_relaxation": {"source": "a calculated one from the Alexandria database", "space_group": "P-4m2", "cell": {"a": 4.206, "c": 10.675}, "sites": [["La", "2g", 0, 0.5, 0.2688], ["Sc", "1a", 0, 0, 0], ["Ni", "1b", 0.5, 0.5, 0], ["Ni", "2g", 0, 0.5, 0.6146], ["Ge", "1c", 0.5, 0.5, 0.5], ["Ge", "1d", 0, 0, 0.5], ["Ge", "2g", 0, 0.5, 0.8434]]}}, "values": {"formation_energy_eV_per_atom": -0.739, "energy_above_hull_meV_per_atom": 87, "cohesive_energy_eV_per_atom": 4.88, "band_gap_eV": 0.0, "states_at_fermi_level_per_eV_per_atom": 0.5, "unenhanced_sommerfeld_coefficient_mJ_per_K2_per_mol_of_atoms": 1.18, "density_g_per_cm3": 7.04, "volume_Å3_per_atom": 18.61, "magnetic_order": "none", "dimensions_of_bonding": 3, "is_polar": false, "nearest_neighbours_Å": {"Ni–Ge": 2.41, "Sc–Ge": 2.67, "La–Ge": 3.2}, "neighbours": {"La": "8 Ge (4 at 3.20 and 4 at 3.22 Å), 7 Ni (4 at 3.22, 2 at 3.54 and 1 at 3.63 Å) and 2 Sc at 3.54 Å", "Sc": "4 Ge at 2.67 Å, 4 Ni at 2.97 Å and 4 La at 3.54 Å", "Ni1": "4 Ge at 2.67 Å, 4 Sc at 2.97 Å and 4 La at 3.54 Å", "Ni2": "5 Ge (4 at 2.41 and 1 at 2.45 Å) and 4 La at 3.22 Å", "Ge1 and Ge2": "4 Ni at 2.41 Å, 4 Ge at 2.97 Å and 4 La at 3.22 Å", "Ge3": "3 Ni (1 at 2.45 and 2 at 2.67 Å), 2 Sc at 2.67 Å and 4 La at 3.20 Å"}, "shortest_distances_of_other_pairs_Å": {"Ni–Ni": 3.8}, "lowest_mixture_of_other_formulas": [{"formula": "LaScNi2Ge2", "space_group": "P-3m1", "share_of_atoms": 0.6, "formation_energy_eV_per_atom": -0.838, "structure_is_from": "Alexandria"}, {"formula": "LaNiGe2", "space_group": "Cmcm", "share_of_atoms": 0.4, "formation_energy_eV_per_atom": -0.809, "structure_is_from": "the Materials Project"}], "energy_above_that_mixture_meV_per_atom": 87}, "notes_on_the_results": {"notes": ["The formation energy is relative to double hcp La, hcp Sc (ferromagnetic in r²SCAN, unlike the real metal; the moments lower that metal by about 40 meV per Sc atom), ferromagnetic fcc Ni and diamond Ge.", "No lower state came from starting with parallel or opposed spins."]}, "run_times": {"relaxation_and_ground_state": ["The learned potential PET-OMat, first guess at the structure, which DFT may not use (10 atoms): 7 s on 4 vCPUs (Intel Xeon).", "r²SCAN single point, 8 runs (10 atoms): from 16 s (196 k-points, light settings) to 54 s (196 k-points, spin-polarised, light settings) on 4 vCPUs (Intel Xeon), summing to 4.7 min.", "r²SCAN single point, 3 runs (20 atoms, spin-polarised, light settings): from 17 s (100 k-points) to 23 s (128 k-points) on 16 vCPUs (AMD EPYC), summing to 58 s.", "r²SCAN relaxation (10 atoms, 196 k-points, 5 steps): 53 s on 4 vCPUs (Intel Xeon).", "r²SCAN single point with band energies (10 atoms, 256 k-points, bands at 126 k-points): 20 s on 16 vCPUs (Intel Xeon).", "Together these used 43 vCPU-minutes."]}}